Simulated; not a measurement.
{"formula": "Ba3Er2P4S16", "space_group": "Pbcn", "property": "a calculation that gave no result", "of": "the band gap in the modified Becke–Johnson potential, a semilocal stand-in for a hybrid", "method": {"name": "the mBJ potential, starting from the crystal as relaxed in r²SCAN", "program": "VASP 6.6.1", "in_general": "Tran and Blaha's potential (2009) is made for gaps. It is self-consistent on the ground state's structure and magnetic order, without spin–orbit coupling. In our tests against measured gaps, it erred by 0.2 eV without bias for 29 common s–p semiconductors, where r²SCAN was 0.55 too low. mBJ averaged 0.7 too low for wide-gap insulators, 0.4 for empty d shells and 1.3 for copper(I). Open d shells can be far off. VASP gives the potential and its levels, and our own scripts find the band edges.", "caveats": ["Our PAW files hold the 4f electrons of Er in the core, as those of a trivalent ion, so its 4f moments and levels are left out unless a method treats that shell by name."]}, "notes": ["Its times may leave out other runs that it had begun."], "structure": {"cell": {"a": 19.251, "b": 10.324, "c": 12.657}, "sites": [["Ba", "4c", 0, 0.117, 0.25], ["Ba", "8d", 0.2269, 0.2103, 0.6086], ["Er", "8d", 0.0731, 0.3721, 0.8874], ["P", "8d", 0.102, 0.495, 0.14], ["P", "8d", 0.131, 0.0643, 0.9514], ["S", "8d", 0.0159, 0.3881, 0.0984], ["S", "8d", 0.0321, 0.1217, 0.9152], ["S", "8d", 0.068, 0.3209, 0.6706], ["S", "8d", 0.1472, 0.0709, 0.1125], ["S", "8d", 0.1499, 0.1138, 0.3938], ["S", "8d", 0.1512, 0.4339, 0.2701], ["S", "8d", 0.1666, 0.4955, 0.5138], ["S", "8d", 0.191, 0.2106, 0.8854]], "relaxed_in": "r²SCAN", "starting_structure": "a measured one from the Crystallography Open Database"}, "notes_on_the_results": {"notes": ["It was stopped before it finished."]}, "run_times": {"this_calculation": ["VASP, mBJ ground state and band-edge search, unfinished (100 atoms, 4 k-points): 8.0 h on 60 vCPUs (AMD EPYC)."]}}